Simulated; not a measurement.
{"formula": "DyBi", "space_group": "Fm-3m", "property": "band gap", "method": {"name": "HSE06, without phonons or spin–orbit coupling", "program": "our DFT code", "known_error": "In our tests HSE06 closed several narrow gaps, of up to 0.3 eV, and an optical one of 0.75 eV. A zero can also be false where the real crystal has a lower symmetry."}, "notes": ["The remaining notes are on the crystal's structure and ground state.", "Dy is calculated as trivalent, with its 4f electrons held in the core, so their moment and levels are left out. Its PAW file is pslibrary's, regenerated with an added f projector that was set by agreement with VASP.", "The ground state's values with spin–orbit coupling are our DFT code's without it, plus the changes that VASP finds in r²SCAN, since our DFT code can't add it with our PAW files that hold 4f electrons in the core."], "structure": {"cell": {"a": 6.265}, "sites": [["Dy", "4a", 0, 0, 0], ["Bi", "4b", 0.5, 0.5, 0.5]], "relaxed_in": "r²SCAN+rVV10", "starting_structure": "a calculated one from the Materials Project"}, "values": {"band_gap_eV": 0.0}, "measured": ["Measured: band gap 0 eV (metallic, no gap)."], "ground_state": {"method": "r²SCAN+rVV10", "program": "our DFT code", "energy_above_hull_meV_per_atom": 0, "band_gap_eV": 0.0, "band_gap_with_spin_orbit_eV": 0.0, "magnetic_order_without_4f_moments": "none"}, "run_times": {"this_property": ["Our DFT code, HSE06 single point with band energies (2 atoms, 6×6×6 k-mesh, bands at 1 k-point): 12 s on 16 vCPUs (AMD EPYC)."]}}